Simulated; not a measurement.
{"formula": "Y3TaO7", "space_group": "P-1", "property": "relaxed structure and formation energy", "method": {"name": "r²SCAN", "program": "dft", "known_error": "On oxides and halides in our tests, it missed measured formation enthalpies by 0.07 eV per atom and volumes by 1% on average. Its competing phases and elements may have used any of our builds. Put on one zero, their energies agreed within 0.13 meV per atom in nine of ten, but about one magnetic run in fifty ended in another state."}, "notes": ["A learned potential took the relaxation's first steps, and DFT finished it. No distortion of lower symmetry was looked for, except any that an order of spins or orbitals brings, so the crystal may be unstable against one.", "The values with spin–orbit coupling rest on a further run, with no atom moved. All the others leave it out.", "The hull is built from a list of measured and predicted phases of these elements, in the same method. Most of those were relaxed by a learned potential and then loosely by DFT, which in a few left the potential's cell as it was.", "In our tests the cohesive energies of 22 transition metals missed by 0.4 eV per atom on average, and a compound carries its elements' errors in proportion.", "A label such as Y1 counts that element's sites, in the structure's order.", "The formation energy is relative to hcp Y (ferromagnetic in r²SCAN, unlike the real metal; the moments lower that metal by about 40 meV per Y atom), bcc Ta and O₂ molecules.", "In a wide-gap oxide of Ti, V, Nb, Ta, Mo or W, the gap in r²SCAN is typically 0 to 15% below the measured edge of absorption, by our tests."], "structure": {"cell": {"a": 6.335, "b": 6.447, "c": 7.539, "alpha": 73.19, "beta": 89.79, "gamma": 82.39}, "sites": [["Y", "2i", 0.2633, 0.4634, 0.3838], ["Y", "2i", 0.2643, 0.4576, 0.8904], ["Y", "2i", 0.4555, 0.9927, 0.75], ["Ta", "1a", 0, 0, 0], ["Ta", "1b", 0, 0, 0.5], ["O", "2i", 0.0751, 0.6689, 0.1045], ["O", "2i", 0.079, 0.6768, 0.5542], ["O", "2i", 0.0863, 0.9599, 0.7607], ["O", "2i", 0.2906, 0.068, 0.0174], ["O", "2i", 0.2911, 0.0704, 0.4492], ["O", "2i", 0.443, 0.3474, 0.6647], ["O", "2i", 0.4602, 0.3612, 0.1595]], "relaxed_in": "r²SCAN", "before_relaxation": {"source": "a guess, made by putting other elements into another crystal's structure, and relaxing or resizing it with learned potentials", "space_group": "P-1", "cell": {"a": 6.33, "b": 6.448, "c": 7.537, "alpha": 73.24, "beta": 89.72, "gamma": 82.41}, "sites": [["Y", "2i", 0.2622, 0.4643, 0.3838], ["Y", "2i", 0.2634, 0.4599, 0.8894], ["Y", "2i", 0.4565, 0.9931, 0.7503], ["Ta", "1a", 0, 0, 0], ["Ta", "1b", 0, 0, 0.5], ["O", "2i", 0.0741, 0.6689, 0.106], ["O", "2i", 0.0787, 0.6773, 0.5522], ["O", "2i", 0.0873, 0.954, 0.7622], ["O", "2i", 0.2903, 0.0679, 0.0168], ["O", "2i", 0.291, 0.0701, 0.4501], ["O", "2i", 0.4429, 0.3482, 0.6648], ["O", "2i", 0.4586, 0.361, 0.1591]]}}, "values": {"formation_energy_eV_per_atom": -3.717, "energy_above_hull_meV_per_atom": 0, "cohesive_energy_eV_per_atom": 7.37, "band_gap_eV": 4.14, "gap_is_direct": false, "least_direct_gap_eV": 4.16, "density_g_per_cm3": 6.37, "volume_Å3_per_atom": 13.27, "magnetic_order": "none", "formation_energy_with_spin_orbit_eV_per_atom": -3.716, "band_gap_with_spin_orbit_eV": 4.09, "least_direct_gap_with_spin_orbit_eV": 4.09, "dimensions_of_bonding": 3, "is_polar": false, "nearest_neighbours_Å": {"Ta–O": 1.96, "Y–O": 2.18}, "neighbours": {"Y1": "7 O at 2.28 to 2.45 Å", "Y2": "7 O at 2.20 to 2.70 Å [1 more O at 3.15 Å]", "Y3": "7 O at 2.18 to 2.41 Å", "Ta1 and Ta2": "6 O at 1.96 to 2.04 Å [TaO₆ octahedron, angles 84 to 96°]", "O1, O2 and O5": "1 Ta at 1.97 to 2.04 Å and 3 Y at 2.27 to 2.70 Å", "O3": "2 Ta at 1.96 and 1.98 Å (146° apart) and 1 Y at 2.38 Å", "O4": "1 Ta at 1.96 Å and 3 Y (1 at 2.30, 1 at 2.40 and 1 at 2.41 Å)", "O6": "4 Y at 2.18 to 2.33 Å", "O7": "4 Y at 2.18 to 2.29 Å"}, "shortest_distances_of_other_pairs_Å": {"Y–Ta": 3.44, "Y–Y": 3.53, "Ta–Ta": 3.77}, "lowest_mixture_of_other_formulas": [{"formula": "YTaO4", "space_group": "P2/c", "share_of_atoms": 0.545, "formation_energy_eV_per_atom": -3.563, "structure_is_from": "the Materials Project"}, {"formula": "Y2O3", "space_group": "Ia-3", "share_of_atoms": 0.455, "formation_energy_eV_per_atom": -3.871, "structure_is_from": "the Materials Project"}], "energy_above_that_mixture_meV_per_atom": -13}, "measured": ["Measured on Y3TaO7 (C2221): volume 13.17 Å³/atom (diffraction)."], "notes_on_the_results": {"notes": ["Through their 7 O, Y1 and Y2 each share edges with 8 Y and 1 Ta, and corners with 1 Y and 2 Ta. Through its 7 O, Y3 shares edges with 6 Y and 2 Ta, and corners with 2 Y and 2 Ta. Through its 6 O, each Ta shares edges with 4 Y, and corners with 6 Y and 2 Ta (Ta–O–Ta 146°).", "Another structure of this formula, a measured one (COD 1525169) in space group C222_1, lies 1 meV per atom above the crystal, which counts as a tie, and has nearly the same volume.", "The relaxed crystal is itself among the listed phases, one built by analogy with a form of Er₃TaO₇.", "No moments survive from a start with parallel spins.", "The band gap is indirect, from Γ to the zone-boundary point k = (0.5, 0, 0). The least direct gap lies at Γ. Here k is in the reciprocal axes of the conventional cell."]}, "run_times": {"relaxation_and_ground_state": ["The learned potential PET-MAD, first guess at the structure, which DFT may not use (22 atoms): 15 s on 4 vCPUs (AMD EPYC).", "r²SCAN single point, 2 runs (22 atoms): 7 s (36 k-points, spin-polarised) and 11 s (144 k-points) on 16 vCPUs (AMD EPYC).", "r²SCAN single point (22 atoms, 3×3×3 k-mesh): 8 s on 4 vCPUs (AMD EPYC).", "r²SCAN relaxation (22 atoms, 36 k-points, 5 steps): 10 s on 16 vCPUs (AMD EPYC).", "r²SCAN single point with band energies, 2 runs (22 atoms, 36 k-points): 7 s (bands at 29 k-points) and 16 s (bands at 150 k-points) on 16 vCPUs (AMD EPYC).", "r²SCAN+SOC single point with band energies (22 atoms, 3×3×3 k-mesh, bands at 14 k-points): 16 s on 16 vCPUs (AMD EPYC).", "Together these used 19 vCPU-minutes."]}}